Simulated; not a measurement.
{"formula": "C20H18O", "space_group": "P-1", "property": "orbital make-up of the electronic states", "method": {"name": "r²SCAN+rVV10, with Löwdin's projections of the states", "program": "our DFT code", "known_error": "In our tests on 61 crystals, our DFT code and VASP agreed within 0.05 eV on a centre and 1 point on a share nine times in ten, but another choice of orbitals often changes a share by 10 to 60% of itself, and typically moves a centre by 0.1 eV, or by 0.3 for an early metal's d and 0.7 for a metal's p."}, "notes": ["Our DFT code projects the states on free atoms' orbitals, made orthogonal by Löwdin's method, and our own script averages over energy, so counts and shares are approximate.", "A shell's centre is the mean energy of the middle 80% of its filled states, over all its element's atoms, and its marks are the means around their 10% and 90% points. Its count includes its share of the bonds, so a formally empty shell has one too.", "What a shell has below the lowest energy that is counted, as in the 2s bands of N, O and F, is left out, so its count can be short.", "Energies are from the valence-band top, and states are counted down to −12 eV. A shell may have gaps between its marks, so its centre is a mean and needn't be a level. Weight in a distant band can pull a mark far out, and the centre too.", "The shares of the highest filled and the lowest empty state are means over any states that are degenerate with them. Those within 0.3 eV can differ, since a flatter band nearby can outweigh that state.", "The rest of the states lies in shells that aren't named, such as most elements' outer s, or in no orbital, as between the atoms.", "The remaining notes are on the crystal's structure and ground state.", "In a crystal of molecules, the gap in r²SCAN+rVV10 was typically 35 to 45% narrower than by G₀W₀ in our tests."], "structure": {"cell": {"a": 7.838, "b": 9.518, "c": 9.821, "alpha": 109.35, "beta": 101.65, "gamma": 92.06}, "sites": [["C", "2i", 0.0106, 0.013, 0.2717], ["C", "2i", 0.0501, 0.7873, 0.5179], ["C", "2i", 0.0619, 0.1166, 0.4176], ["C", "2i", 0.0954, 0.6612, 0.139], ["C", "2i", 0.1007, 0.4092, 0.281], ["C", "2i", 0.1578, 0.9916, 0.8144], ["C", "2i", 0.162, 0.9305, 0.2398], ["C", "2i", 0.1646, 0.797, 0.1047], ["C", "2i", 0.2174, 0.7922, 0.6019], ["C", "2i", 0.2227, 0.0966, 0.971], ["C", "2i", 0.2485, 0.1051, 0.4818], ["C", "2i", 0.2481, 0.5892, 0.1859], ["C", "2i", 0.2682, 0.8916, 0.7473], ["C", "2i", 0.2569, 0.4769, 0.2494], ["C", "2i", 0.2974, 0.984, 0.3595], ["C", "2i", 0.35, 0.7648, 0.0845], ["C", "2i", 0.3959, 0.6501, 0.1567], ["C", "2i", 0.4301, 0.5067, 0.7417], ["C", "2i", 0.422, 0.4313, 0.2857], ["C", "2i", 0.4416, 0.3979, 0.8083], ["H", "2i", 0.0076, 0.7103, 0.4048], ["H", "2i", -0.021, 0.4207, 0.2113], ["H", "2i", 0.079, 0.8046, 0.0059], ["H", "2i", 0.1105, 0.2913, 0.2661], ["H", "2i", 0.0931, 0.4646, 0.3964], ["H", "2i", 0.1441, 0.0781, 0.045], ["H", "2i", 0.2196, 0.2136, 0.9786], ["H", "2i", 0.2618, 0.0768, 0.5828], ["H", "2i", 0.3088, 0.7189, 0.5535], ["H", "2i", 0.3038, 0.5447, 0.7109], ["H", "2i", 0.3312, 0.2118, 0.5147], ["H", "2i", 0.3571, 0.0803, 0.0144], ["H", "2i", 0.3498, 0.7174, 0.9665], ["H", "2i", 0.3261, 0.3528, 0.8313], ["H", "2i", 0.3989, 0.8925, 0.8112], ["H", "2i", 0.4246, 0.943, 0.3689], ["H", "2i", 0.4448, 0.8649, 0.132], ["H", "2i", 0.4341, 0.3448, 0.3355], ["O", "2i", 0.0582, 0.3724, 0.8675]], "relaxed_in": "r²SCAN+rVV10", "starting_structure": "a measured one from the Crystallography Open Database"}, "values": {"filled_shells": {"C 2p": {"electrons_per_atom": 2.8, "centre_eV": -4.91, "lower_mark_eV": -9.0, "upper_mark_eV": -1.4}, "H 1s": {"electrons_per_atom": 0.7, "centre_eV": -5.58, "lower_mark_eV": -9.6, "upper_mark_eV": -3.1}, "O 2p": {"electrons_per_atom": 4.6, "centre_eV": -3.96, "lower_mark_eV": -7.3, "upper_mark_eV": -0.8}}, "shares_within_0.3_eV_of_the_valence_band_top_percent": {"C 2p": 90, "O 2p": 5, "H 1s": 3, "the rest": 1}, "shares_within_0.3_eV_of_the_conduction_band_bottom_percent": {"C 2p": 76, "O 2p": 16, "H 1s": 4, "the rest": 4}, "shares_of_the_highest_filled_state_percent": {"C 2p": 90, "O 2p": 6, "H 1s": 3, "the rest": 1}, "shares_of_the_lowest_empty_state_percent": {"C 2p": 77, "O 2p": 16, "H 1s": 4, "the rest": 4}}, "ground_state": {"method": "r²SCAN+rVV10", "program": "our DFT code", "energy_above_hull_meV_per_atom": 147, "magnetic_order": "none"}, "run_times": {"this_property": ["Our DFT code, r²SCAN+rVV10 single point with density of states (78 atoms, 36 k-points, 336-point k-mesh for the density of states): 5.2 min on 16 vCPUs (Intel Xeon)."]}}